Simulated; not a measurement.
{"formula": "FePd4Cu5", "space_group": "P4/mmm", "property": "magnetocrystalline anisotropy and orbital moments", "method": {"name": "r²SCAN with spin–orbit coupling, in the projected form, by second variation, summed by tetrahedra", "program": "dft", "known_error": "On 20 ferromagnetic metals in our tests, given their measured structures and orders, it had the measured easy direction for 16 and the anisotropy constant within a factor of two for 10, but another order can reverse its sign. r²SCAN has no unique form for spins that can tilt. On 60 random magnets with small cells, in the DFT code but with smearing, older PAW data and coarser k-meshes, the spin–orbit part in its multicollinear form, which we trust less, differed from the projected form's by a median of 21%, and had the other sign for 6. In the projected form, second variation came within 10% of self-consistent runs for 56 of the 58 of those that had both."}, "notes": ["These values belong to the calculated collinear order, which may well not be the real one, and another order would have others.", "The anisotropy is for 0 K, and includes the dipolar energy. We haven't tested the orbital moments against measurements.", "An element's sites are numbered as they come in the structure.", "The remaining notes are on the crystal's structure and ground state.", "r²SCAN puts the magnetic metals Cr, Fe and Co too low in energy beside many of their compounds, so one that has been made can seem unstable, most of all where that element is among its competing phases.", "r²SCAN can give a metal moments that are too large, or that the real one lacks, and can choose the wrong order."], "caution": "The crystal's structure or ground state is in some doubt; see the notes after the results.", "structure": {"cell": {"a": 3.006, "c": 14.351}, "sites": [["Fe", "1a", 0, 0, 0], ["Pd", "2g", 0, 0, 0.1914], ["Pd", "2g", 0, 0, 0.3972], ["Cu", "1d", 0.5, 0.5, 0.5], ["Cu", "2h", 0.5, 0.5, 0.0914], ["Cu", "2h", 0.5, 0.5, 0.2956]], "relaxed_in": "r²SCAN", "starting_structure": "a calculated one from the Alexandria database"}, "values": {"anisotropy_constant_MJ_per_m3": -0.3, "anisotropy_energy_meV_per_magnetic_atom": -0.24, "easy_plane_at_right_angles_to": "c", "direction_is_clear_of_the_k_point_error": true, "field_that_turns_it_out_of_the_plane_T": 2.5, "spin_magnetisation_T": 0.3, "orbital_moments_μB": {"spins along c": {"Fe": 0.067, "Pd1": 0.004, "Cu2": 0.006}, "spins along a": {"Fe": 0.054, "Pd1": 0.012, "Cu2": 0.007}}}, "ground_state": {"method": "r²SCAN", "program": "dft", "energy_above_hull_meV_per_atom": 71, "magnetic_order": "ferromagnetic", "kind_of_order_is_decided_in_this_method": false}, "notes_on_the_results": {"notes": ["Spin–orbit coupling is added to the collinear state by second variation. In r²SCAN the spin moments within atomic spheres are Fe 3.15, Pd1 0.07, Cu2 0.08 μB.", "The spins lie in the plane at right angles to c. Along c they cost 0.239 meV per magnetic atom more, so K = −0.296 MJ/m³, to within about 0.040 from the k-points and how they are summed.", "In meV per magnetic atom, the energy along a less that along c is made of −0.115 from spin–orbit coupling in second variation with smearing, −0.027 from removing the smearing and −0.098 from the dipolar fields between the atoms (without a sample's shape). Half the change in each element's spin–orbit energy is Fe +0.014, Pd −0.158, Cu +0.032. That splits what two elements cause together equally between them, and would add up to the first part if second order were exact.", "Orbital moments are means over a site's atoms, projected on orthogonalised (Löwdin) atomic orbitals, in second variation, and positive where parallel to the atom's spin.", "As a magnet it has no easy axis, and so no magnetic hardness.", "The dipolar part is summed over the spin density of the run without spin–orbit coupling. It leaves out each atom's field on itself, taking an atom to be all the points that lie nearest to it. With touching spheres as the atoms, it would be −0.095 meV per magnetic atom, in place of −0.098.", "In its projected form, r²SCAN sees the spin density only along the direction that is being tested, so a tilt of the spins away from that direction has no exchange field.", "The finest k-mesh has 2,304 points. The directions' energies are summed on it by tetrahedra, which have no smearing but converge more slowly with the k-mesh. The density, the spin and orbital moments and the elements' shares have a Gaussian smearing of 0.1 eV. The PAW data and the cutoff, of 561 eV, are the defaults of the DFT code.", "The remaining notes are on the crystal's structure and ground state.", "The magnetic order is undecided, since the lowest states are too close to rank with confidence."]}, "run_times": {"this_property": ["r²SCAN single point (10 atoms, 288 k-points, spin-polarised): 40 s on 4 vCPUs (Intel Xeon).", "NumPy and SciPy, dipolar sum over the spin density: 7 s on 4 vCPUs (Intel Xeon).", "r²SCAN single point with force-theorem magnetic anisotropy, continued from the converged state (10 atoms, 288 k-points, 2,304-point k-mesh for the non-self-consistent bands, spin-polarised): 5.0 min on 4 vCPUs (Intel Xeon).", "Together these used 23 vCPU-minutes."]}}